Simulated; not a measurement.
{"formula": "Mg3ZnIn2", "space_group": "P4/mmm", "property": "optical response and colour of a metal", "method": {"name": "r²SCAN", "program": "dft", "known_error": "In our tests on 21 metals, its reflectance near 633 nm missed the measured one by 4 percentage points in the median, but by 19 to 28 in copper, TiN and AuAl₂, and in an earlier test by 38 in VN."}, "notes": ["The spectrum is that of independent particles, without local fields or spin–orbit coupling. The free electrons' damping isn't calculated, but taken as 0.1 eV. The transitions between bands are smeared by 0.1 eV, and their lifetimes, which would smooth peaks and dips, are left out.", "A reflectance is a flat surface's at normal incidence, and the colour is that of its mirror reflection in daylight. They and ε are means over polarisations. The film is free-standing and has that mean ε, and the sunlight is AM1.5G. The sphere is far smaller than the wavelength, and a value for a range is a mean over photon energy. The dip is the lowest clear local minimum from 390 to 750 nm, and its place is only rough.", "The lowest plasmon is taken as the first energy at which ε₁ rises through zero with an ε₂ under 2, or under 5 if that zero is sharp. The strongest peak of energy loss can lie far higher. Over 8 eV ε₁ often grazes zero, so the plasmon can be many eV wide, and another zero could have counted. Its energy hasn't been tested against measurement."], "values": {"unscreened_plasma_energy_of_free_electrons_eV": 9.13, "least_unscreened_plasma_energy_over_polarisations_eV": 8.74, "polarisation_of_plasmon_and_onset": "none, as they are those of the mean ε", "lowest_plasmon_eV": 11.55, "interband_onset_eV": null, "reflectance_percent": {"450 nm": 83, "550 nm": 84, "633 nm": 78, "650 nm": 76}, "permittivity_at_633_nm": {"ε1": -27, "ε2": 31}, "dip_in_reflectance": {"wavelength_nm": 740, "reflectance_percent": 71}, "interband_ε2": {"0.5 eV": 33, "0.75 eV": 13, "1 eV": 9.5, "1.25 eV": 34, "1.5 eV": 20, "2 eV": 28, "3 eV": 6.2, "5 eV": 1.2}, "plasmonic_quality_−ε1/ε2_at_633_nm": 0.89, "colour_CIELAB": {"L*": 93, "a*": -2, "b*": -1, "C*": 3}, "sunlight_absorbed_by_an_opaque_piece_percent": 16, "daylight_through_a_10_nm_film_percent": 13, "width_of_hyperbolic_range_eV": 0.0, "absorption_of_a_small_sphere_in_water_um2_per_um3": {"400 to 700 nm": 6.0, "700 to 1350 nm": 2.4}, "mean_interband_ε2_from_800_to_2500_nm": 20}, "structure": {"cell": {"a": 3.157, "c": 12.618}, "sites": [["Mg", "1a", 0, 0, 0], ["Mg", "2g", 0, 0, 0.3596], ["Zn", "1d", 0.5, 0.5, 0.5], ["In", "2h", 0.5, 0.5, 0.1778]], "relaxed_in": "r²SCAN", "starting_structure": "a calculated one from the Alexandria database"}, "ground_state": {"method": "r²SCAN", "program": "dft", "energy_above_hull_meV_per_atom": 37, "magnetic_order": "none"}, "notes_on_the_results": {"notes": ["The free electrons' plasma energy is 9.13 eV (9.3 across c and 8.7 along c). With the transitions between bands, the lowest plasmon lies at 11.55 eV, where the mean ε₁ rises through zero and ε₂, with the free electrons' part, is 0.17.", "Up to 8 eV, the mean ε₂ of the transitions between bands has local peaks of 37 at 1.3 eV and 31 at 1.9 eV. It is already over 1 at 0.3 eV, the lowest energy that is looked at, so no onset is given. A clear window, in which it stays under 1 just above the plasmon, is looked for only where the plasmon lies under 5 eV.", "At 633 nm, by axis, ε is −34 + 28i across c and −13 + 36i along c. Depending on the polarisation, it reflects 82% across c and 70% along c, a contrast of 12 points.", "Between 0.5 and 5 eV, a small sphere of it in water absorbs with its most prominent peak at 1.64 eV, where its cross-section for each volume is 7.9 μm² per μm³ and ε is −5.2 + 9.4i for the polarisation that absorbs most. By 5 eV that cross-section has risen further, to 104. The sphere's plasmon needs ε₁ near −3.5 and a small ε₂.", "From 1.69 eV to 1.79 eV, ε₁ is negative for one polarisation and positive for another. But to count as hyperbolic it has to be larger in size than ε₂ in both, and no such range is 0.05 eV wide. Within that stretch it comes nearest at 1.72 eV, where ε is −30 + 25i across c and 3.0 + 21i along c."]}, "run_times": {"this_property": ["r²SCAN single point with independent-particle optics (6 atoms, 484 k-points, 242-point k-mesh for the optics, 73 bands, k·p interpolation between the k-points): 67 s on 4 vCPUs (AMD EPYC)."]}}